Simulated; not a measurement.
{"material": "amorphous Ta₈₉Hf₁₁ oxide", "nominal_atomic_percent": {"Hf": 3.19, "O": 70.97, "Ta": 25.83}, "how_its_cells_were_made": "The learned potential PET-MAD-S 1.6 cooled 6 melts of about 100 atoms (starting temperature 3800 to 4500 K) at 84 to 99 K/ps, with its pressure corrected to DFT's, to 45% of their starting temperature, and then to 300 K in a few ps. VASP, in r²SCAN+rVV10 without spin, then relaxed each glass's atoms and volume at 0 K. Springs kept the hot anions from pairing. So fast a quench leaves more disorder than a real glass has, and the composition may really crystallise or unmix.", "cell": "Number 1 of 6. One cell's values scatter about the glass's.", "atoms_in_the_cell": {"Hf": 3, "O": 71, "Ta": 26}, "structure": {"method": "A learned potential's quench, last relaxed in r²SCAN+rVV10 by our DFT code.", "cubic_cell_side_angstrom": 11.052, "positions_angstrom": {"Hf": [[9.29, 6.67, 2.42], [5.97, 2.19, 6.76], [1.37, 10.23, 3.23]], "O": [[0.66, 5.14, 4.61], [10.79, 9.23, 7.77], [8.46, 0.37, 3.73], [2.11, 8.51, 8.01], [6.66, 2.07, 0.78], [3.75, 3.27, 4.64], [0.26, 10.52, 5.06], [8.49, 3.46, 0.12], [3.31, 5.13, 6.25], [3.81, 7.5, 6.13], [5.86, 4.46, 11.01], [6.33, 0.03, 7.22], [1.19, 4.84, 7.29], [2.38, 10.61, 6.6], [3.65, 4.61, 9.65], [7.86, 2.24, 5.98], [8.68, 6.12, 4.34], [4.66, 9.63, 4.71], [1.7, 0.29, 9.43], [1.68, 2.4, 6.11], [4.58, 7.13, 10.89], [10.65, 4.89, 1.77], [9.85, 3.56, 7.94], [2.82, 6.34, 3.72], [1.18, 7.14, 6.24], [7.95, 9.01, 5.86], [9.99, 2.37, 2.35], [5.74, 4.16, 6.5], [8.13, 8.47, 3.1], [1.02, 2.41, 0.14], [9.33, 7.56, 0.67], [4.11, 1.69, 10.45], [2.77, 8.93, 2.48], [8.63, 0.84, 8.43], [10.06, 7.09, 9.34], [10.23, 8.28, 5.36], [0.12, 1.06, 7.51], [7.58, 3.28, 3.24], [2.1, 8.84, 4.68], [4.28, 1.43, 2.03], [10.23, 2.48, 5.2], [6.76, 2.58, 8.79], [3.04, 3.83, 1.1], [9.21, 0.02, 6.17], [7.0, 8.54, 0.31], [5.36, 6.58, 4.49], [1.94, 8.66, 10.64], [10.45, 9.8, 2.9], [1.31, 6.46, 9.06], [10.65, 9.73, 10.36], [4.3, 9.92, 0.42], [2.02, 2.8, 8.76], [3.97, 1.39, 7.1], [6.66, 0.23, 10.31], [7.0, 6.7, 6.69], [2.69, 0.57, 3.99], [1.22, 11.04, 1.34], [7.77, 5.55, 1.7], [0.12, 7.12, 2.95], [2.27, 6.55, 1.27], [7.12, 6.34, 9.63], [8.06, 9.01, 8.82], [6.31, 10.69, 2.05], [1.88, 3.68, 3.23], [5.24, 4.16, 2.52], [4.59, 6.39, 8.11], [10.79, 4.48, 10.17], [9.65, 6.05, 7.08], [5.0, 7.97, 2.4], [9.79, 1.41, 10.75], [5.41, 1.28, 5.0]], "Ta": [[5.31, 5.97, 6.25], [5.2, 5.77, 9.87], [1.24, 5.67, 2.78], [3.74, 3.07, 2.76], [7.74, 1.77, 10.11], [6.85, 3.94, 1.53], [3.85, 7.86, 4.17], [7.93, 10.29, 7.4], [8.29, 7.68, 10.15], [10.77, 5.23, 8.43], [8.9, 2.16, 3.87], [2.88, 3.07, 10.45], [6.6, 8.9, 2.07], [10.37, 3.32, 0.62], [3.2, 8.12, 0.82], [0.55, 8.39, 9.28], [9.61, 1.97, 6.96], [0.41, 0.34, 10.79], [5.2, 0.47, 0.58], [2.04, 4.0, 5.28], [2.02, 1.27, 7.67], [8.7, 7.08, 5.87], [3.95, 0.2, 5.32], [2.45, 6.51, 7.4], [1.04, 9.09, 6.29], [9.49, 9.92, 4.5]]}}, "density": {"method": "The volume that VASP's r²SCAN+rVV10 gave after the learned potential's quench.", "known_error": "It was 4% from the measured density (root mean square) in 45 oxide glasses and dense films.", "g_per_cm3": 7.84}, "thermal_conductivity": {"method": "Calculated by the harmonic theory of Allen and Feldman, in r²SCAN+rVV10 without spin, by our plane-wave PAW DFT code. That relaxed the cell's atoms again at its volume, to 0.003 eV/Å, and found its force constants by perturbation theory, at 500 eV and Γ. They were interpolated to 4×4×4 wavevectors, with the long-ranged forces of the Born charges. A mode's diffusivity sums its couplings to the others by the heat flux, and we gave that sum's delta function a Gaussian's standard deviation of 1.1 meV, which is four spacings of the lower half of the modes. The modes have Bose–Einstein statistics, and the structure is frozen at every temperature. Anharmonicity, the long free paths of sound waves, any electrons' heat and a film's interfaces are left out.", "known_error": "It usually reads low, and it failed its check on films. For about 55 bulk oxide glasses at room temperature, it gave a median 0.8 of the measured value, and 0.65 to 1.1 for eight in ten. About a quarter of those were measured as diffusivities, which we multiplied by our own heat capacities. For 19 oxide and nitride films the median was 0.8 too, but that range was 0.5 to 1.6, and it predicted the changes between one laboratory's films no better than assuming none. In–Zn and In–Ga–Zn oxides read 0.45 to 0.75, and no oxide of Hf or Zr could be checked. Other temperatures are nearly unchecked, and the cold values can be much lower still, as Si₃N₄'s was at 100 K.", "at_300_k_w_per_m_k": 0.669, "along_x_y_and_z_at_300_k_w_per_m_k": [0.646, 0.667, 0.694], "by_temperature_w_per_m_k": {"100 K": 0.345, "150 K": 0.464, "200 K": 0.553, "250 K": 0.619, "300 K": 0.669, "400 K": 0.735, "500 K": 0.774, "600 K": 0.798}}, "dielectric_response": {"method": "Perturbation theory in r²SCAN+rVV10 by our DFT code, on a shifted 2×2×2 mesh, with the ions' part from the harmonic modes at Γ. One soft mode can dominate that part in a cell.", "known_error": "These weren't themselves checked against measurements. In 356 oxide cells both constants were a median 2% above those of a method in VASP, whose static constant erred by about 25% against measured oxides. That one was 1.6 to 1.8 times too high for five of nine films with much La or Zr, and only 0.4 to 0.6 of the four highest measured constants, those of Nb₂O₅, SrTa₂O₆, LaLuO₃ and a bismuth borate.", "electronic_dielectric_constant": 4.4, "static_dielectric_constant": 22.3, "mean_born_charges_e": {"Hf": 5.72, "O": -2.49, "Ta": 6.15}}, "run_times": ["r²SCAN+rVV10 relaxation, perturbation theory with a field and Allen–Feldman sums in our DFT code (100 atoms): 647 s on 16 vCPUs (AMD EPYC)."]}